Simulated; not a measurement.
{"formula": "Ta3NbS8", "space_group": "R-3m", "property": "one free layer's structure and bands, and the energy to peel it off the crystal", "method": {"name": "r²SCAN+rVV10", "program": "dft", "known_error": "In our tests its exfoliation energies lay within the wide scatter of measurements for three crystals and 35% under the one measurement for a fourth, and of gapless layers only graphene has been compared, whose work function it put 0.3 eV too low."}, "notes": ["The layer's values leave out spin–orbit coupling.", "The shortest contact between the crystal's layers is S–S.", "The layer was relaxed with about 14 Å of vacuum between its images, keeping its symmetry, and wasn't tested for distortions or unstable vibrations. Its cell is converged to about 0.3% by its stress, with any steps made between relaxations in fixed cells.", "The space group and the ground state are the bulk crystal's, as are the sizes of the errors in the later notes, though their warnings about the method hold for the layer too."], "caution": "Some of these results are doubtful; see the notes after them.", "structure": {"free_layer": {"layer_group_in_its_standard_setting": "p-3m1", "cell": {"a": 6.745, "b": 6.745, "gamma": 120.0}, "columns": ["element", "x", "y", "height_Å"], "atoms": [["Ta", 0.0, 0.5, 0.0], ["Ta", 0.5, 0.0, 0.0], ["Ta", 0.5, 0.5, 0.0], ["Nb", 0.0, 0.0, 0.0], ["S", 0.3357, 0.1679, -1.52], ["S", 0.8321, 0.1679, -1.52], ["S", 0.8321, 0.6643, -1.52], ["S", 0.3333, 0.6667, -1.515], ["S", 0.6667, 0.3333, 1.515], ["S", 0.1679, 0.3357, 1.52], ["S", 0.1679, 0.8321, 1.52], ["S", 0.6643, 0.8321, 1.52]], "relaxed_in": "r²SCAN+rVV10"}, "bulk_crystal": {"cell": {"a": 6.734, "c": 18.275}, "sites": [["Ta", "9d", 0.5, 0, 0.5], ["Nb", "3b", 0, 0, 0.5], ["S", "6c", 0, 0, 0.2498], ["S", "18h", 0.1654, 0.8346, 0.0833]], "relaxed_in": "r²SCAN+rVV10", "starting_structure": "a calculated one from the Alexandria database"}}, "values": {"exfoliation_energy_meV_per_Å2": 21.8, "exfoliation_energy_meV_per_atom": 71, "exfoliation_energy_from_a_better_stacking_meV_per_Å2": 23.5, "layer_band_gap_eV": 0.0, "layer_states_at_fermi_level_per_eV_per_atom": 0.52, "layer_work_function_eV": 5.23, "layer_magnetic_order": "none", "layer_thickness_between_outermost_nuclei_Å": 3.04, "layer_strain_when_freed_percent": 0.2, "layer_spacing_in_the_crystal_Å": 6.09, "shortest_contact_between_layers_Å": 3.6}, "ground_state": {"method": "r²SCAN+rVV10", "program": "dft", "energy_above_hull_meV_per_atom": 31, "magnetic_order": "none"}, "notes_on_the_results": {"notes": ["By an estimate from runs of rigid layers, the crystal would gain 1.7 meV/Å² by sliding its layers to another stacking.", "The remaining notes are on the crystal's structure and ground state.", "The crystal's relaxation began in space group C2/m with 12 atoms in the primitive cell, and ended within 0.03 Å of the higher symmetry of space group R-3m."]}, "run_times": {"this_property": ["r²SCAN+rVV10 single point, 11 runs (12 atoms): from 7 s (81 k-points, cell with vacuum) to 33 s (891 k-points) on 16 vCPUs (AMD EPYC), summing to 4.2 min.", "r²SCAN+rVV10 single point (12 atoms, 81 k-points, cell with vacuum): 15 s on 4 vCPUs (AMD EPYC).", "r²SCAN+rVV10 relaxation in a fixed cell, 3 runs (12 atoms, 81 k-points, cell with vacuum, 4 steps): 9 to 11 s each on 16 vCPUs (AMD EPYC), summing to 30 s.", "r²SCAN+rVV10 single point with band energies (12 atoms, 81 k-points, bands at 57 k-points, cell with vacuum): 13 s on 16 vCPUs (AMD EPYC).", "Together these used 79 vCPU-minutes."]}}